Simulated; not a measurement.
{"formula": "YbMgCd2", "space_group": "Fm-3m", "property": "orbital make-up of the electronic states", "method": {"name": "r²SCAN, with Löwdin's projections of the states", "program": "our DFT code", "known_error": "In our tests on 61 crystals, our DFT code and VASP agreed within 0.05 eV on a centre and 1 point on a share nine times in ten, but another choice of orbitals often changes a share by 10 to 60% of itself, and typically moves a centre by 0.1 eV, or by 0.3 for an early metal's d and 0.7 for a metal's p."}, "notes": ["Our DFT code projects the states on free atoms' orbitals, made orthogonal by Löwdin's method, and our own script averages over energy, so counts and shares are approximate.", "A shell's centre is the mean energy of the middle 80% of its filled states, over all its element's atoms, and its marks are the means around their 10% and 90% points. Its count includes its share of the bonds, so a formally empty shell has one too.", "In our tests against measurement (in arXiv:1505.05245 and arXiv:2007.11150), r²SCAN put the d states of Zn and Cd 1.6 to 3.2 eV too high.", "Energies are from the Fermi level, and states are counted down to −12 eV, or −17 for Yb 5d and Cd 4d. A shell may have gaps between its marks, so its centre is a mean and needn't be a level. Weight in a distant band can pull a mark far out, and the centre too.", "Densities of states are of both spins, and are converged to about 5%, except beside narrow peaks and in dips. Those at the Fermi level are averaged over about 0.1 eV, so beside a steep edge they take in its tail.", "The rest of the states lies in shells that aren't named, such as most elements' outer s, or in no orbital, as between the atoms. Most metals' empty p shells aren't projected on, so their neighbours' counts and shares take in part of that weight.", "The d shell of Yb is wide enough to take in part of the neighbours' states, so its weight in the filled states and at the Fermi level can be too high.", "These states are calculated without spin–orbit coupling, which would split Yb 4f.", "The remaining notes are on the crystal's structure and ground state.", "r²SCAN binds trivalent Yb too weakly, by about 0.6 eV for each Yb atom beyond its usual error, and divalent YbCl₂ by 0.4, in our tests against measurement. It also puts Yb's filled 4f levels too high, which narrows the gap of a compound of divalent Yb or closes it."], "structure": {"cell": {"a": 7.181}, "sites": [["Yb", "4a", 0, 0, 0], ["Mg", "4b", 0.5, 0.5, 0.5], ["Cd", "8c", 0.25, 0.25, 0.25]], "relaxed_in": "r²SCAN", "starting_structure": "a calculated one from the Alexandria database"}, "values": {"filled_shells": {"Yb 5d": {"electrons_per_atom": 3.1, "centre_eV": -2.03, "lower_mark_eV": -5.5, "upper_mark_eV": -0.2}, "Yb 4f": {"electrons_per_atom": 13.8, "centre_eV": -0.29, "lower_mark_eV": -0.4, "upper_mark_eV": -0.2}, "Cd 4d": {"electrons_per_atom": 9.9, "centre_eV": -9.04, "lower_mark_eV": -9.2, "upper_mark_eV": -8.8}}, "states_at_the_fermi_level_per_eV_per_atom": 0.76, "mean_states_per_eV_per_atom_in_ranges_from_the_fermi_level": {"−1.5 to 0 eV": 2.76, "−0.3 to 0 eV": null, "0 to 0.3 eV": 0.46, "0 to 1.5 eV": 0.32}, "shares_at_the_fermi_level_percent": {"Yb 4f": 42, "Yb 5d": 35, "Cd 4d": 1, "the rest": 22}, "states_at_the_fermi_level_per_eV_per_atom_of_its_element": {"Yb 5d": 1.07, "Yb 4f": 1.27, "Cd 4d": 0.01}}, "ground_state": {"method": "r²SCAN", "program": "our DFT code", "energy_above_hull_meV_per_atom": 0, "magnetic_order": "none"}, "notes_on_the_results": {"notes": ["No value is given for the mean density of states from −0.3 to 0 eV, since the k-mesh may be too coarse for it.", "Within 1.5 eV of the Fermi level the density of states, per eV and atom and averaged over about 0.1 eV, is highest (15.97) at −0.30 eV. It stays above half of that from −0.38 to −0.18 eV. Within 1.5 eV of the Fermi level it is lowest (0.15) at +1.35 eV."]}, "run_times": {"this_property": ["Our DFT code, r²SCAN single point with density of states (4 atoms, 9×9×9 k-mesh, 16×16×16 k-mesh for the density of states): 10 s on 4 vCPUs (AMD EPYC)."]}}